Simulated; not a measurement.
{"formula": "BaAg2SiF8", "space_group": "P2/m", "property": "infrared spectrum", "method": {"name": "r²SCAN, from the harmonic vibrations at Γ and the Born charges", "program": "dft", "known_error": "In our tests of r²SCAN on 200 measured infrared and Raman lines of 41 crystals, half of the frequencies were within 1.6% and nine in ten within 7%, soft ones worst, but no intensity was compared with a measurement."}, "notes": ["By symmetry, the optical modes are 8Ag + 7Bg, seen in Raman spectra alone; and 7Au + 11Bu, seen in infrared spectra alone.", "Only a few kinds of bond are examined in naming a mode's motion, so it may also stretch others.", "The lines are at their harmonic, transverse frequencies. Stability away from Γ wasn't calculated. Intensities are areas, averaged over directions and for a mole of the formula as it's written. A relative one has the largest as 100, and is null where symmetry forbids the line. Brackets give the direction of the field that is absorbed. Only the main shares of the kinetic energy are given.", "The remaining notes are on the crystal's structure and ground state.", "r²SCAN puts Cu's and Ag's filled d levels too high, so such a compound's gap is typically 1 to 2 eV too narrow, and can close."], "caution": "Some of these results are doubtful; see the notes after them.", "structure": {"cell": {"a": 4.497, "b": 7.4, "c": 5.421, "beta": 98.99}, "sites": [["Ag", "2i", 0, 0.2618, 0], ["Ba", "1g", 0.5, 0, 0.5], ["Si", "1h", 0.5, 0.5, 0.5], ["F", "2m", 0.0488, 0, 0.7603], ["F", "2n", 0.1703, 0.5, 0.302], ["F", "4o", 0.375, 0.3348, 0.677]], "relaxed_in": "r²SCAN", "starting_structure": "a calculated one from the Alexandria database"}, "values": {"infrared_active_lines": 18, "strongest_line_cm-1": 718, "its_intensity_km_per_mol": 754, "total_intensity_km_per_mol": 3347, "highest_polar_longitudinal_frequency_cm-1": 783, "lines": [{"frequency_cm-1": 34, "symmetry": "Bg", "relative_intensity": null, "raman_active": true, "kinetic_energy": "Ag 97%"}, {"frequency_cm-1": 51, "symmetry": "Bu (⊥ b)", "relative_intensity": 4, "raman_active": false, "kinetic_energy": "F 46%, Ba 45%"}, {"frequency_cm-1": 53, "symmetry": "Bg", "relative_intensity": null, "raman_active": true, "kinetic_energy": "Ag 88%"}, {"frequency_cm-1": 55, "symmetry": "Bu (⊥ b)", "relative_intensity": 6, "raman_active": false, "kinetic_energy": "Ag 57%, F 28%"}, {"frequency_cm-1": 75, "symmetry": "Ag", "relative_intensity": null, "raman_active": true, "kinetic_energy": "F 83%, Ag 17%", "motion": "turns SiF₆ groups"}, {"frequency_cm-1": 86, "symmetry": "Bu (⊥ b)", "relative_intensity": 5, "raman_active": false, "kinetic_energy": "F 52%, Ba 35%", "motion": "shifts SiF₆ groups"}, {"frequency_cm-1": 95, "symmetry": "Au (∥ b)", "relative_intensity": 0, "raman_active": false, "kinetic_energy": "Ba 49%, Ag 45%"}, {"frequency_cm-1": 99, "symmetry": "Bg", "relative_intensity": null, "raman_active": true, "kinetic_energy": "F 98%", "motion": "turns SiF₆ groups"}, {"frequency_cm-1": 106, "symmetry": "Bu (⊥ b)", "relative_intensity": 0, "raman_active": false, "kinetic_energy": "Ag 47%, Ba 37%"}, {"frequency_cm-1": 135, "symmetry": "Ag", "relative_intensity": null, "raman_active": true, "kinetic_energy": "Ag 81%, F 19%"}, {"frequency_cm-1": 159, "symmetry": "Bu (⊥ b)", "relative_intensity": 30, "raman_active": false, "kinetic_energy": "F 81%"}, {"frequency_cm-1": 161, "symmetry": "Bg", "relative_intensity": null, "raman_active": true, "kinetic_energy": "F 98%", "motion": "turns SiF₆ groups"}, {"frequency_cm-1": 164, "symmetry": "Au (∥ b)", "relative_intensity": 29, "raman_active": false, "kinetic_energy": "F 58%, Ba 24%", "motion": "shifts SiF₆ groups"}, {"frequency_cm-1": 186, "symmetry": "Ag", "relative_intensity": null, "raman_active": true, "kinetic_energy": "F 100%"}, {"frequency_cm-1": 189, "symmetry": "Bg", "relative_intensity": null, "raman_active": true, "kinetic_energy": "F 89%", "motion": "stretches Ag–F"}, {"frequency_cm-1": 202, "symmetry": "Bu (⊥ b)", "relative_intensity": 35, "raman_active": false, "kinetic_energy": "F 85%"}, {"frequency_cm-1": 255, "symmetry": "Au (∥ b)", "relative_intensity": 0, "raman_active": false, "kinetic_energy": "F 100%", "motion": "bends SiF₆ groups"}, {"frequency_cm-1": 268, "symmetry": "Bu (⊥ b)", "relative_intensity": 0, "raman_active": false, "kinetic_energy": "F 99%", "motion": "bends SiF₆ groups"}, {"frequency_cm-1": 276, "symmetry": "Au (∥ b)", "relative_intensity": 23, "raman_active": false, "kinetic_energy": "F 92%", "motion": "stretches Ag–F"}, {"frequency_cm-1": 317, "symmetry": "Au (∥ b)", "relative_intensity": 5, "raman_active": false, "kinetic_energy": "F 98%", "motion": "bends SiF₆ groups"}, {"frequency_cm-1": 343, "symmetry": "Ag", "relative_intensity": null, "raman_active": true, "kinetic_energy": "F 98%", "motion": "stretches Ag–F"}, {"frequency_cm-1": 392, "symmetry": "Bg", "relative_intensity": null, "raman_active": true, "kinetic_energy": "F 100%", "motion": "bends SiF₆ groups"}, {"frequency_cm-1": 394, "symmetry": "Ag", "relative_intensity": null, "raman_active": true, "kinetic_energy": "F 100%", "motion": "bends SiF₆ groups"}, {"frequency_cm-1": 415, "symmetry": "Ag", "relative_intensity": null, "raman_active": true, "kinetic_energy": "F 100%", "motion": "bends SiF₆ groups"}, {"frequency_cm-1": 447, "symmetry": "Bu (⊥ b)", "relative_intensity": 11, "raman_active": false, "kinetic_energy": "F 80%, Si 20%", "motion": "bends SiF₆ groups"}, {"frequency_cm-1": 461, "symmetry": "Bg", "relative_intensity": null, "raman_active": true, "kinetic_energy": "F 100%", "motion": "stretches Si–F antisymmetrically"}, {"frequency_cm-1": 471, "symmetry": "Ag", "relative_intensity": null, "raman_active": true, "kinetic_energy": "F 100%", "motion": "stretches Si–F antisymmetrically"}, {"frequency_cm-1": 472, "symmetry": "Bu (⊥ b)", "relative_intensity": 12, "raman_active": false, "kinetic_energy": "F 76%, Si 23%", "motion": "bends SiF₆ groups"}, {"frequency_cm-1": 485, "symmetry": "Au (∥ b)", "relative_intensity": 9, "raman_active": false, "kinetic_energy": "F 83%, Si 17%", "motion": "bends SiF₆ groups"}, {"frequency_cm-1": 654, "symmetry": "Ag", "relative_intensity": null, "raman_active": true, "kinetic_energy": "F 100%", "motion": "stretches Si–F symmetrically"}, {"frequency_cm-1": 666, "symmetry": "Bu (⊥ b)", "relative_intensity": 79, "raman_active": false, "kinetic_energy": "Si 60%, F 40%", "motion": "stretches Si–F antisymmetrically"}, {"frequency_cm-1": 718, "symmetry": "Bu (⊥ b)", "relative_intensity": 100, "raman_active": false, "kinetic_energy": "Si 59%, F 41%", "motion": "stretches Si–F antisymmetrically"}, {"frequency_cm-1": 721, "symmetry": "Au (∥ b)", "relative_intensity": 95, "raman_active": false, "kinetic_energy": "Si 64%, F 36%", "motion": "stretches Si–F antisymmetrically"}]}, "ground_state": {"method": "r²SCAN", "program": "dft", "energy_above_hull_meV_per_atom": 95, "magnetic_order": "none"}, "notes_on_the_results": {"notes": ["The second strongest line, at 721 cm⁻¹, is 95% as strong as the strongest, so a small error could make them change places.", "The Born charges, as means over directions and each element's atoms, are 1.30 for Ag, 2.68 for Ba, 3.71 for Si and −1.12 for F. A line's dipole needn't follow from the mean Born charges, since their principal values run from 0.90 to 1.55 for Ag and from −1.54 to −0.66 for F."]}, "run_times": {"this_property": ["r²SCAN DFPT Γ-point phonons, permittivity and Born charges with their ground state (12 atoms, 80 k-points, further k-points of its own for the field's response): 39 s on 16 vCPUs (AMD EPYC)."]}}